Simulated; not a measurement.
{"formula": "Ca2Mg2CuP3", "space_group": "P6_3/mmc", "property": "band gap", "method": {"name": "HSE06, without phonons or spin–orbit coupling, but for the values that name the coupling", "program": "dft", "known_error": "In our tests on 80 compounds of Cu or Ag, HSE06 missed the measured gap by 0.35 eV on average, and was usually too narrow."}, "values": {"band_gap_eV": 1.14, "gap_type": "indirect", "valence_top_at": "Γ", "conduction_bottom_at": "M", "least_direct_gap_eV": 2.27, "least_direct_gap_at": "Γ", "band_gap_with_spin_orbit_eV": 1.12}, "structure": {"cell": {"a": 4.142, "c": 21.77}, "sites": [["Ca", "4e", 0, 0, 0.1615], ["Mg", "4f", "1/3", "2/3", 0.543], ["Cu", "2c", "1/3", "2/3", 0.25], ["P", "2d", "1/3", "2/3", 0.75], ["P", "4f", "1/3", "2/3", 0.0796]], "relaxed_in": "r²SCAN", "starting_structure": "a calculated one, made by putting other elements into a structure from the Materials Project or the Crystallography Open Database and relaxing it with the learned potential PET-OMat"}, "ground_state": {"method": "r²SCAN", "program": "dft", "energy_above_hull_meV_per_atom": 15, "band_gap_eV": 0.75, "magnetic_order": "none"}, "notes_on_the_results": {"notes": ["The gap with spin–orbit coupling is HSE06's, less the 0.02 eV that the coupling takes from the gap in r²SCAN on this structure."]}, "run_times": {"this_property": ["HSE06 single point with band energies (16 atoms, 98 k-points, bands at 2 k-points): 61 s on 16 vCPUs (AMD EPYC).", "r²SCAN+SOC single point with band energies (16 atoms, 98 k-points, with a search for the band edges over many further k-points): 20 s on 16 vCPUs (AMD EPYC).", "Together these used 22 vCPU-minutes.", "Of these, the runs added for a study of the band edges with spin–orbit coupling (methods run: r²SCAN+SOC) used 5.3 vCPU-minutes.", "A calculation may also rest on runs that weren't added for it."]}}